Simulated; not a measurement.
{"formula": "Bi2Ge3O9", "space_group": "P6_3/m", "property": "the elastic constants, and the bulk, shear and Young's moduli", "method": {"name": "small strains, starting from the crystal as relaxed in optB88-vdW", "program": "VASP 6.6.1", "run_in": "optB88-vdW", "as_run": ["VASP strained the relaxed crystal, in optB88-vdW."], "in_general": "The cell is strained slightly along each independent direction, its atoms are relaxed, and the elastic constants are read from the stresses, in the ground state's own method and magnetic order. The moduli are Hill's means for a dense polycrystal at 0 K. They say how a perfect crystal gives at first, and nothing of when it yields or breaks. Our DFT code, VASP or ABINIT gives the forces and stresses, and our own scripts fit the constants to them. Outside our DFT code they also relax the atoms, and they correct VASP's stress for its cutoff."}, "notes": ["VASP strained the relaxed crystal, in optB88-vdW."], "structure": {"cell": {"a": 7.009, "c": 10.003}, "sites": [["Bi", "4f", "1/3", "2/3", 0.0297], ["Ge", "6h", 0.2931, 0.0747, 0.25], ["O", "6h", 0.0671, 0.7951, 0.25], ["O", "12i", 0.0736, 0.6463, 0.6022]], "relaxed_in": "optB88-vdW", "starting_structure": "a measured one from the Crystallography Open Database"}, "values": {"bulk_modulus_in_GPa": 53, "shear_modulus_in_GPa": 32, "Young's_modulus_in_GPa": 80}, "notes_on_the_results": {"notes": ["Elastic constants in GPa (atoms relaxed under strains of about 1%, x along a and y in the plane of a and b): C₁₁ = 106, C₁₂ = 22.8, C₁₃ = 34.1, C₃₃ = 79.6, C₄₄ = 27.6.", "A polycrystal, by Hill's mean: bulk modulus 52.5 GPa, shear modulus 32.0 GPa, Young's modulus 79.9 GPa, Poisson's ratio 0.25."]}, "run_times": {"this_calculation": ["The learned potential PET-OMat, finite-difference Hessian to precondition DFT's relaxation, 5 runs (28 atoms): 9 to 14 s each on 4 vCPUs (Intel Xeon), summing to 55 s.", "VASP, optB88-vdW relaxation in a fixed cell for the elastic constants, 5 runs (28 atoms, 48 k-points): from 2.5 min (1 step) to 21 min (4 steps) on 32 vCPUs, summing to 49 min.", "Together these used 26 vCPU-hours."]}}